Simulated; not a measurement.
{"formula": "Ga2O3", "space_group": "R-3c", "property": "core-level binding energy in X-ray photoemission", "of": {"line": "Ga 2p3/2"}, "method": {"name": "HSE06 without the valence electrons' spin–orbit coupling, with a core electron taken out of one atom in a supercell of 80 atoms, and the valence electrons relaxed (ΔSCF)", "program": "dft", "known_error": "In our tests without moments, this calculation in HSE06 put 15 measured lines of elements past Ti too low by 0.4 to 2.8 eV, so only differences between one element's crystals should be set against measurements."}, "notes": ["The hole leaves the supercell charged. The DFT code adds 0.57 eV for its periodic images, with the electrons' permittivity of 3.9 to 4.0 that it gives in r²SCAN.", "Counted from the valence band's top, an energy tells as much of that top as of the atom's charge, and a spectrum that is counted from the Fermi level would lie higher.", "The energies are the calculation's own, with no measured line to set their scale. In the supercell, the DFT code's search for a lower state of the electrons was off. Satellites, vibrations and surfaces are left out.", "The remaining notes are on the crystal's structure and ground state.", "The measured crystal that matches it was made under high pressure, and may be only metastable at normal pressure.", "A real form can lie above another if it is made at high pressure or temperature. DFT can also misrank two forms, as r²SCAN puts rutile above anatase, and hcp Co above bcc.", "The gap in r²SCAN is typically 20 to 30% too narrow, by our tests."], "caution": "The crystal's structure or ground state is in some doubt; see the notes after the results.", "values": {"binding_energy_from_the_valence_band_top_eV": 1111.71, "counted_from": "the valence band's top"}, "structure": {"cell": {"a": 4.985, "c": 13.441}, "sites": [["Ga", "12c", 0, 0, 0.1446], ["O", "18e", 0.3036, 0, 0.25]], "relaxed_in": "r²SCAN", "starting_structure": "a measured one from the Crystallography Open Database"}, "ground_state": {"method": "r²SCAN", "program": "dft", "energy_above_hull_meV_per_atom": 18, "magnetic_order": "none"}, "notes_on_the_results": {"notes": ["The same calculation in plain r²SCAN gives 1117.89 eV. Part of that difference is the core's own, and alike in all of the element's crystals.", "The remaining notes are on the crystal's structure and ground state.", "The crystal lies 18 meV per atom above another structure of this formula, a measured one (COD 2004987) in space group C2/m."]}, "run_times": {"this_property": ["HSE06 single point (10 atoms, 72 k-points): 10 s on 16 vCPUs (AMD EPYC).", "r²SCAN DFPT permittivity and Born charges with their ground state (10 atoms, 98 k-points, 98-point k-mesh for the density and further k-points of its own for the field's response): 15 s on 4 vCPUs (AMD EPYC).", "pydefect, image-charge correction: 1 s on 4 vCPUs (AMD EPYC).", "HSE06 ΔSCF core-level binding energy from a ground state and a spin-polarised core-hole run (80 atoms, 9 k-points): 24 min on 16 vCPUs (AMD EPYC).", "r²SCAN single point (10 atoms, 72 k-points): 4 s on 4 vCPUs (AMD EPYC).", "r²SCAN ΔSCF core-level binding energy from a ground state and a spin-polarised core-hole run (80 atoms, 9 k-points): 74 s on 16 vCPUs (AMD EPYC).", "Together these used 6.7 vCPU-hours."]}}